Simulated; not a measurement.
{"formula": "MgZn(TeO3)2", "space_group": "C2/c", "property": "band gap", "method": {"name": "HSE06, without phonons or spin–orbit coupling, but for the values that name the coupling", "program": "dft", "known_error": "In our tests on crystals other than halides to which it gave 4 to 6 eV, HSE06 missed 14 measured band gaps by 0.4 eV on average, nearly always too narrow, and 28 edges of absorption by as much, either way."}, "notes": ["HSE06's band edges were sought on its k-mesh, at points where the ground state's bands lie at or near their edges, and where its own levels pointed to a narrower gap. So a place that symmetry doesn't fix is usually taken from those bands, and is only rough.", "The change that spin–orbit coupling makes to the gap is from HSE06 made self-consistent with it.", "Coordinates of k are in the reciprocal axes of the conventional cell."], "structure": {"cell": {"a": 9.664, "b": 9.649, "c": 6.792, "beta": 114.84}, "sites": [["Mg", "4e", 0, 0.0576, 0.25], ["Zn", "4e", 0, 0.7427, 0.25], ["Te", "8f", 0.1893, 0.369, 0.2769], ["O", "8f", 0.0962, 0.1064, 0.6431], ["O", "8f", 0.1311, 0.3731, 0.9784], ["O", "8f", 0.1833, 0.1751, 0.3057]], "relaxed_in": "r²SCAN", "starting_structure": "a calculated one from the Alexandria database"}, "values": {"band_gap_eV": 4.04, "gap_type": "indirect, but nearly direct", "valence_top_at": "Γ", "conduction_bottom_at": "zone-boundary point k = (0, 1, 0)", "least_direct_gap_eV": 4.05, "least_direct_gap_at": "near k = (0.94, 0, −0.26)", "band_gap_with_spin_orbit_eV": 4.03, "gap_type_with_spin_orbit": "direct, or nearly so", "least_direct_gap_with_spin_orbit_eV": 4.03}, "ground_state": {"method": "r²SCAN", "program": "dft", "energy_above_hull_meV_per_atom": 81, "band_gap_eV": 3.17, "band_gap_with_spin_orbit_eV": 3.17, "magnetic_order": "none"}, "run_times": {"this_property": ["HSE06 single point with band energies, 2 runs (20 atoms): 16 s (12 k-points, bands at 2 k-points) and 20 s (18 k-points, bands at 7 k-points) on 16 vCPUs (AMD EPYC).", "HSE06+SOC single point with band energies (20 atoms, 12 k-points, bands at 2 k-points): 92 s on 16 vCPUs (AMD EPYC).", "Together these used 34 vCPU-minutes."]}}